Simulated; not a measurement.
{"formula": "CeMo6Se8", "space_group": "R-3", "property": "magnetic ground state among collinear orders", "method": {"name": "r²SCAN", "program": "dft", "known_error": "On compounds of Ce, Yb and the actinides in our tests, it told rightly whether a magnet has a net moment or is an antiferromagnet in 29 of 41, and gave moments to 30 of 43 that have no magnetic order."}, "notes": ["The moments are spins alone, and a site's is that within a sphere whose radius is about 0.4 of its atom's shortest bond.", "The polarisation is averaged over about 0.1 eV.", "r²SCAN leaves the 4f electron of trivalent Ce at the Fermi level, which can make an insulator a metal. A partly filled 4f shell has several states in r²SCAN, and a calculation can end in one that is up to 0.1 eV per atom above the lowest.", "r²SCAN can give a metal moments that are too large, or that the real one lacks, and can choose the wrong order.", "The moment on Ce is the spin alone, without the orbital moment, which opposes the spin and is usually larger."], "caution": "Some of these results are doubtful; see the notes after them.", "structure": {"cell": {"a": 9.557, "c": 12.01}, "sites": [["Ce", "3a", 0, 0, 0], ["Mo", "18f", 0.0154, 0.1678, 0.408], ["Se", "6c", 0, 0, 0.2416], ["Se", "18f", 0.0013, 0.6283, 0.7491]], "relaxed_in": "r²SCAN", "starting_structure": "a calculated one from the Materials Project"}, "values": {"magnetic_order": "ferromagnetic", "kind_of_order_is_decided_in_this_method": false, "net_moment_μB_per_formula_unit": 0.5, "magnetisation_T": 0.018, "site_moments_μB": {"Ce": 1.0, "Mo": [-0.03, -0.08]}, "spin_polarisation_at_fermi_level_percent": 4, "list_of_orders_from_another_structure_or_filling": [{"order": "parallel spins", "energy_meV_per_magnetic_atom": 0}, {"order": "spins opposed in 1/3 of the Ce–Ce pairs at 6.82 Å", "energy_meV_per_magnetic_atom": 3.0}, {"order": "spins opposed in all of the Ce–Ce pairs at 6.82 Å", "energy_meV_per_magnetic_atom": 4.1}]}, "ground_state": {"method": "r²SCAN", "program": "dft", "energy_above_hull_meV_per_atom": 0}, "notes_on_the_results": {"notes": ["By their coarse meshes of k-points, the list's energies can be several meV off.", "The runs in the list of orders had another structure, spin state or filling of the orbitals than the ground state, so their energies don't measure the coupling of its spins.", "The magnetic order is undecided, since the lowest states are too close to rank with confidence. One of them has opposed spins and no net moment, and the values are for another.", "This is the lowest state found from ten collinear starts. The list's distances and energies, per Ce, are from rougher runs with fewer k-points, on one structure close to the final one. With the two compared states relaxed and with the full k-points, the best other state lies 0.5 meV per Ce higher.", "Parallel spins gain 158 meV per Ce on leaving the crystal's symmetry, under which the electrons share a degenerate level's orbitals equally. That comes from filling some of those orbitals rather than others, together with the distortion, and mostly from the filling if the atoms hardly move.", "Spin–orbit coupling, which the search of orders leaves out, splits an f shell's levels by itself, so the real crystal may gain nothing by distorting.", "A distortion to a lower symmetry strains the crystal by up to 0.2% and shifts atoms by up to 0.01 Å, which is averaged out in the structure that is given.", "It isn't a half-metal: the minority spin has a gap of 1.04 eV, but the Fermi level lies 0.12 eV below it."]}}